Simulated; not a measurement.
{"formula": "AuScAs2O7", "space_group": "C2", "property": "elastic stiffness", "method": {"name": "r²SCAN, from the stresses under strains of about 1% with the atoms relaxed, at 0 K", "program": "dft", "known_error": "In our tests of r²SCAN on semiconductors and insulators without moments, the bulk modulus was typically 6% from the measured one (167 crystals), and the shear modulus 4%, mostly too high (57)."}, "notes": ["The constants are the independent ones, in Voigt's notation, with x along a and y in the plane of a and b.", "The first three moduli are a polycrystal's, as Hill's means of Reuss's and Voigt's bounds, and they give the sound speeds and the Debye temperature. The hydrostatic bulk modulus is a single crystal's, in the limit of zero pressure. The minimum conductivity is Cahill's estimate of what vibrations alone would carry in the same solid fully disordered, at high temperature, and isn't the crystal's.", "An elastically stable crystal can still have unstable vibrations.", "The values leave out spin–orbit coupling.", "The remaining notes are on the crystal's structure and ground state.", "In our tests on compounds of Rh, Ir, Pd, Pt or Au with oxygen or a halogen, the gap in r²SCAN was typically 30 to 50% narrower than HSE06's, which may itself be too wide.", "With spin–orbit coupling a gap in r²SCAN is usually too narrow, so it needn't be nearer the real one than the gap without."], "caution": "The crystal's structure or ground state is in some doubt; see the notes after the results.", "structure": {"cell": {"a": 7.041, "b": 8.383, "c": 5.055, "beta": 101.44}, "sites": [["Au", "2a", 0, 0, 0], ["Sc", "2a", 0, 0.5478, 0], ["As", "4c", 0.2157, 0.2144, 0.4273], ["O", "2b", 0, 0.1367, 0.5], ["O", "4c", 0.1284, 0.7264, 0.2795], ["O", "4c", 0.1634, 0.3809, 0.2514], ["O", "4c", 0.2217, 0.5634, 0.7671]], "relaxed_in": "r²SCAN", "starting_structure": "a calculated one from the Open Quantum Materials Database"}, "values": {"bulk_modulus_GPa": 92.7, "shear_modulus_GPa": 40.4, "young_modulus_GPa": 106, "poisson_ratio": 0.31, "elastically_stable": true, "elastic_constants_GPa": {"C11": 152, "C12": 44.4, "C13": 79.3, "C22": 130, "C23": 84.8, "C33": 153, "C44": 58.3, "C55": 61.0, "C66": 28.1, "C15": -6.6, "C25": 8.9, "C35": 22.3, "C46": 10.3}, "density_g_per_cm3": 5.72, "hydrostatic_bulk_modulus_GPa": 90.6, "bulk_modulus_bounds_GPa": [90.6, 94.7], "shear_modulus_bounds_GPa": [36.2, 44.6], "universal_anisotropy_index": 1.2, "bulk_over_shear_modulus": 2.29, "young_moduli_along_x_y_z_GPa": [105, 83.1, 72.8], "linear_compressibilities_along_x_y_z_per_TPa": [4.17, 5.3, 1.56], "longitudinal_sound_speed_km_per_s": 5.06, "transverse_sound_speed_km_per_s": 2.66, "mean_sound_speed_km_per_s": 2.97, "debye_temperature_K": 374, "minimum_lattice_thermal_conductivity_W_per_m_K": 1.0}, "ground_state": {"method": "r²SCAN", "program": "dft", "energy_above_hull_meV_per_atom": 104, "magnetic_order": "none"}, "notes_on_the_results": {"notes": ["The remaining notes are on the crystal's structure and ground state.", "The crystal's relaxation moved far from the starting structure."]}, "run_times": {"this_property": ["r²SCAN relaxation in a fixed cell for the elastic constants, 9 runs (11 atoms, 147 k-points): from 8 s (2 steps) to 27 s (6 steps) on 16 vCPUs (AMD EPYC), summing to 2.9 min."]}}